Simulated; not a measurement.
{"formula": "YAg3Se3", "space_group": "P-31m", "property": "electric field gradients and quadrupole couplings", "method": {"name": "r²SCAN", "program": "dft", "known_error": "In our tests on 74 crystals, 83 quadrupole couplings of various elements lay typically 10% from the measured ones, and within 25% four times in five, though small ones can be far off."}, "notes": ["The gradients are for atoms at rest. Vzz is the tensor's principal value of largest size.", "The remaining notes are on the crystal's structure and ground state.", "r²SCAN puts Cu's and Ag's filled d levels too high, so such a compound's gap is typically 0.6 to 1.1 eV too narrow, and can close."], "caution": "Some of these results are doubtful; see the notes after them.", "values": {"sites": {"Ag": {"Vzz_1e21_V_per_m2": -2.32, "asymmetry": 0.98}, "Y": {"Vzz_1e21_V_per_m2": 2.32, "asymmetry": 0.0}, "Se": {"Vzz_1e21_V_per_m2": 5.49, "asymmetry": 0.07}}}, "structure": {"cell": {"a": 7.414, "c": 6.968}, "sites": [["Ag", "6k", 0.337, 0, 0.3844], ["Y", "2c", "1/3", "2/3", 0], ["Se", "6k", 0.3361, 0, 0.7824]], "relaxed_in": "r²SCAN", "starting_structure": "a calculated one, made by putting other elements into a structure from the Materials Project or the Crystallography Open Database and relaxing it with the learned potential PET-OMat"}, "ground_state": {"method": "r²SCAN", "program": "dft", "energy_above_hull_meV_per_atom": 29, "magnetic_order": "none"}, "notes_on_the_results": {"notes": ["By Löwdin's projections, Ag's d orbitals hold 9.90 electrons, and dxy + dx²−y² − (dxz + dyz)/2 − dz² is +0.01, with z along the axis of Vzz. These counts move charge from anions to cations, so they compare only between sites with like neighbours, and to about 0.03 electron. A positive imbalance makes Vzz more positive, but uneven p orbitals, which aren't counted, often outweigh it.", "Where the asymmetry is near 1, Vzz's sign and axis say little."]}, "run_times": {"this_property": ["r²SCAN single point with electric field gradients (14 atoms, 150 k-points): 18 s on 4 vCPUs (AMD EPYC).", "r²SCAN single point (14 atoms, 150 k-points): 30 s on 4 vCPUs (AMD EPYC).", "Together these used 3.2 vCPU-minutes."]}}